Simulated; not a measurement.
{"formula": "HgCdTeS", "space_group": "R3m", "property": "surface energy and work function", "of": {"face": "(0 0 0 1)", "terminations": ["half a plane of Hg, with S at 2.55 Å beneath it as cut", "half a plane of Hg, with Te at 1.14 Å beneath it as cut"]}, "method": {"name": "r²SCAN+rVV10 on a slab", "program": "dft", "known_error": "In our r²SCAN tests, work functions were 0.2 eV too low on average and up to 0.7 (37 faces of 16 crystals), and five elements' mean surface energies within 21% of measurement; compounds' are untested."}, "notes": ["The surface stress is rough: in our test on one face of a metal, it went from 0.8 to 1.9 N/m with the mesh and the thickness.", "The cut leaves half of one plane on each side, and a face that ends in a whole plane can have very different values.", "The cut breaks 9.0 Hg–Te (2.77 Å) and 3.0 Hg–S (2.55 Å) bonds per nm², for the two new faces together.", "The slab's two sides differ, so its energy and stress are their means, and any pair of numbers is in the order of the terminations.", "The slab is bare and stoichiometric. A learned potential (PET-OMat) chose its cut and starting positions, from which r²SCAN+rVV10 relaxed it, with its middle held. A reconstruction may have been missed, and no other thickness was tried.", "The values leave out spin–orbit coupling."], "caution": "Some of these results are doubtful; see the notes after them.", "structure": {"cell": {"a": 4.377, "c": 21.51}, "sites": [["Hg", "3a", 0, 0, 0], ["Cd", "3a", 0, 0, 0.482], ["Te", "3a", 0, 0, 0.6137], ["S", "3a", 0, 0, 0.1185]], "relaxed_in": "r²SCAN+rVV10", "starting_structure": "a calculated one from the Alexandria database", "slab": {"atoms": 16, "thickness_A": 14.3, "surface_cell": {"a": 4.38, "b": 7.58, "gamma": 90.0}}}, "values": {"mean_surface_energy_J_per_m2": 0.71, "work_function_eV": [5.55, 5.4], "mean_tensile_surface_stress_averaged_over_directions_N_per_m": 1.6, "outer_atoms_move_out_from_slab_middle_A": [{"Hg": -0.69}, {"Hg": -1.05}]}, "ground_state": {"method": "r²SCAN+rVV10", "program": "dft", "energy_above_hull_meV_per_atom": 85, "magnetic_order": "none"}, "notes_on_the_results": {"notes": ["Relaxing moves Hg atoms by up to 2.6 Å, so the values are of a face that has rearranged, and may no longer end as it was cut.", "Another cut of this face gives 0.62 J/m², as the mean of its two sides.", "The remaining notes are on the crystal's structure and ground state.", "The ground state's bands, in r²SCAN+rVV10, touch or overlap only slightly, and that functional can close a real gap."]}, "run_times": {"this_property": ["The learned potential PET-OMat, first guess at the structure, which DFT may not use (4 atoms): 8 s on 4 vCPUs (AMD EPYC).", "The learned potential PET-OMat, screening and relaxations of candidate slabs, 3 runs (at most 112 atoms): from 29 s (1 face) to 2.7 min (12 faces) on 16 vCPUs (AMD EPYC), summing to 4.4 min.", "r²SCAN+rVV10 relaxation in a fixed cell, 4 runs (cell with vacuum): from 12 s (8 atoms, 81 k-points, 5 steps) to 2.5 min (32 atoms, 25 k-points, 7 steps) on 16 vCPUs (AMD EPYC), summing to 5.2 min.", "r²SCAN+rVV10 single point, 5 runs: from 49 s (8 atoms, 1,064 k-points) to 81 s (28 atoms, 64 k-points, cell with vacuum) on 16 vCPUs (AMD EPYC), summing to 5.5 min.", "r²SCAN+rVV10 single point, 3 runs: from 20 s (8 atoms, 169 k-points, cell with vacuum) to 2.0 min (4 atoms, 1,920 k-points) on 4 vCPUs (AMD EPYC), summing to 3.2 min.", "r²SCAN+rVV10 single point with band energies, 2 runs (cell with vacuum): 1.9 min (28 atoms, 64 k-points, bands at 20 k-points) and 2.0 min (32 atoms, 56 k-points, bands at 16 k-points) on 16 vCPUs (AMD EPYC).", "Together these used 5.3 vCPU-hours.", "These runs were for 4 cuts of its faces together."]}}